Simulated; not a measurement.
{"material": "amorphous Zr₈₈Ti₁₂ oxide", "family": "amorphous high-κ oxides", "design": {"base": "Zr", "second": "Ti", "second_percent": 12, "third": null, "third_percent": 0, "fourth": null, "fourth_percent": 0, "nitrogen": 0}, "nominal_atomic_percent": {"O": 66.67, "Ti": 4.0, "Zr": 29.33}, "method": "One cell of this glass, which learned potentials quenched from the melt and DFT then relaxed. One cell's values scatter about the glass's. Springs kept the hot anions from pairing. So fast a quench leaves more disorder than a real glass has, and the composition may really crystallise or unmix. VASP then calculated the cells in r²SCAN+rVV10 at one k-point, without spin. A cell counts as relaxed if no force is over 0.15 eV/Å. A learned potential proposes how the ions follow a strain or a field, and directions in which it slides are pinned. That can leave one cell's modulus a fifth too high. The moduli are Voigt's averages, an upper bound. Neighbours are counted within 1.32 times the cation's usual distance to its three nearest anions, and their means are over the cations. The mean bond length averages each kind of bond's median. The formation energy is from the elements' crystals and molecules, whose runs had their own cutoff and k-meshes, with no correction. The electrons' responses are plain r²SCAN's. The spectrum is of independent electrons on a finer mesh, with the empty bands raised by HSE06's shift. Tauc's line is fitted where α is 30,000 to 200,000 per cm, and no gap is given where it ends well below the cells' lowest transitions. The index is at 633 nm, from ε∞ in a finite field, with that spectrum's dispersion.", "check_against_measurements": {"summary": "Against measurements on dense films and bulk glasses of oxides and oxynitrides, this method's mean error, and its root-mean-square error in a change, were: density 1% low and 5% (45 cases); Young's modulus 18% low and 21% (29 cases); index 1% high and 3% (34 cases); dielectric constant κ 3% low and 37% (76 cases); Tauc gap 13% low and 23% (31 cases, and 1 with no value). Over amorphous materials of all sorts, they were 1% high and 2% for 50 bond lengths, and 1% high and 13% for 53 coordination numbers. No formation energy or thermal conductivity was compared.", "properties": {"density": {"bar": "met", "least_change_taken_as_resolved": "12%"}, "Young's modulus": {"bar": "missed, with an error in a change of 21% (23% among films), against a bar of 11% and 64% for predicting no change", "least_change_taken_as_resolved": "26%"}, "refractive index": {"bar": "missed, with an error in a change of 4.1% among films, against a bar of 3.5% and 19% for predicting no change", "least_change_taken_as_resolved": "7%"}, "dielectric constant κ": {"bar": "missed, with an error in a change of 37% (45% among films), against a bar of 15% and 90% for predicting no change", "least_change_taken_as_resolved": "57%"}, "Tauc gap": {"bar": "missed, with an error in a change of 23%, against a bar of 9% and 39% for predicting no change", "least_change_taken_as_resolved": "26%"}, "mean bond length": {"bar": "missed, with an error in a change of 2.7% among films, against a bar of 2% and 22% for predicting no change", "least_change_taken_as_resolved": "4%"}, "mean coordination number": {"bar": "missed, with an error in a change of 13% (15% among films), against a bar of 10% and 69% for predicting no change", "least_change_taken_as_resolved": "17%"}}}, "known_limit": "In the comparison with measurements, five of nine films with much La or Zr had a calculated κ of 1.6 to 1.8 times the measured one, though two of LaLuO₃ had a third too little. So a rise in κ that comes from adding either may not be real.", "atoms_in_the_cell": {"O": 66, "Ti": 4, "Zr": 29}, "density_g_per_cm3": 5.242, "youngs_modulus_gpa": 143.417, "mean_coordination": 6.394, "mean_bond_length_angstrom": 2.109, "formation_energy_ev_per_atom": -3.624, "bulk_modulus_gpa": 136.469, "shear_modulus_gpa": 54.126, "failures": [], "structure_from_the_learned_potential": {"cubic_cell_side_angstrom": 10.724, "positions_angstrom": {"O": [[6.85, 2.083, 1.957], [4.487, 2.973, 4.259], [6.293, 8.735, 5.374], [9.074, 1.733, 4.037], [9.605, 2.508, 1.466], [1.612, 3.226, 8.65], [5.245, 8.76, 9.872], [5.647, 5.646, 10.279], [6.214, 0.809, 4.496], [9.817, 5.896, 6.615], [4.672, 1.332, 6.443], [3.183, 0.411, 4.376], [5.422, 9.413, 2.954], [10.436, 8.125, 8.113], [7.523, 7.932, 8.254], [7.486, 2.523, 6.701], [5.71, 6.786, 3.14], [7.492, 0.039, 8.878], [10.642, 10.232, 2.872], [4.689, 0.79, 2.028], [5.05, 6.397, 7.956], [10.717, 5.272, 8.999], [2.842, 5.032, 7.494], [2.559, 8.396, 2.515], [7.301, 7.614, 1.272], [4.294, 3.219, 9.315], [9.048, 7.55, 3.281], [9.982, 0.642, 7.778], [2.658, 8.945, 10.442], [1.816, 3.089, 5.952], [3.368, 5.216, 2.886], [2.293, 0.139, 2.006], [7.568, 5.286, 7.732], [0.413, 8.507, 5.088], [1.023, 4.525, 0.899], [6.358, 4.672, 2.11], [3.13, 8.709, 5.277], [2.837, 5.742, 10.536], [0.058, 10.661, 10.559], [9.785, 2.56, 9.485], [7.981, 9.976, 3.08], [10.02, 3.276, 6.686], [2.858, 7.842, 8.176], [3.889, 2.962, 1.163], [1.483, 1.997, 0.139], [8.852, 9.816, 5.727], [4.228, 0.39, 10.309], [6.873, 2.784, 9.625], [8.725, 5.768, 10.371], [4.786, 9.516, 7.286], [1.354, 10.013, 8.327], [0.389, 0.442, 5.246], [7.671, 6.454, 5.256], [2.783, 1.136, 8.171], [9.072, 4.996, 1.823], [0.565, 6.364, 2.914], [5.22, 3.767, 6.852], [0.589, 7.337, 0.567], [4.351, 7.335, 1.083], [9.174, 8.367, 10.383], [1.438, 6.06, 5.664], [6.962, 3.81, 4.526], [1.242, 2.311, 3.126], [4.818, 6.206, 5.468], [9.687, 4.321, 4.345], [6.645, 10.593, 0.713]], "Ti": [[5.988, 6.322, 1.296], [5.911, 2.316, 5.536], [6.504, 0.292, 2.576], [9.337, 10.65, 4.19]], "Zr": [[10.569, 9.675, 6.746], [3.159, 6.827, 6.434], [10.4, 6.624, 4.623], [9.44, 6.984, 1.355], [5.415, 1.852, 0.249], [9.114, 6.603, 8.592], [3.386, 2.891, 7.309], [1.801, 9.667, 3.884], [0.819, 1.294, 9.001], [3.502, 9.996, 8.703], [8.318, 1.717, 8.367], [0.546, 8.818, 9.913], [7.24, 9.209, 10.03], [3.267, 1.954, 2.962], [5.074, 4.967, 3.859], [4.723, 10.126, 5.391], [4.084, 7.066, 9.664], [2.244, 6.438, 1.751], [10.007, 4.139, 0.074], [0.81, 4.708, 7.249], [5.933, 4.397, 8.679], [2.576, 3.723, 10.492], [8.169, 3.464, 2.747], [7.087, 8.094, 3.632], [6.449, 7.205, 6.69], [0.195, 2.518, 4.908], [3.927, 9.588, 1.299], [8.372, 4.395, 5.977], [0.348, 1.072, 1.565]]}}, "structure_relaxed_by_dft": {"cubic_cell_side_angstrom": 10.723, "positions_angstrom": {"O": [[6.848, 2.083, 1.949], [4.489, 2.965, 4.268], [6.302, 8.742, 5.368], [9.076, 1.738, 4.041], [9.592, 2.507, 1.464], [1.617, 3.224, 8.641], [5.231, 8.769, 9.883], [5.648, 5.654, 10.277], [6.217, 0.809, 4.492], [9.808, 5.893, 6.621], [4.683, 1.316, 6.443], [3.182, 0.401, 4.374], [5.425, 9.408, 2.947], [10.416, 8.127, 8.104], [7.511, 7.917, 8.275], [7.491, 2.52, 6.688], [5.741, 6.77, 3.145], [7.503, 0.027, 8.891], [10.637, 10.228, 2.871], [4.694, 0.792, 2.032], [5.039, 6.406, 7.954], [0.004, 5.272, 9.007], [2.855, 5.021, 7.491], [2.559, 8.402, 2.504], [7.293, 7.62, 1.258], [4.296, 3.215, 9.313], [9.054, 7.558, 3.272], [9.985, 0.661, 7.758], [2.659, 8.94, 10.44], [1.825, 3.09, 5.938], [3.378, 5.205, 2.887], [2.289, 0.155, 2.004], [7.56, 5.283, 7.731], [0.406, 8.516, 5.087], [1.028, 4.548, 0.908], [6.351, 4.66, 2.103], [3.132, 8.699, 5.27], [2.856, 5.734, 10.547], [0.08, 10.655, 10.564], [9.775, 2.552, 9.482], [7.977, 9.988, 3.082], [10.023, 3.279, 6.683], [2.833, 7.84, 8.187], [3.879, 2.96, 1.165], [1.446, 2.037, 0.138], [8.85, 9.823, 5.726], [4.225, 0.393, 10.312], [6.869, 2.792, 9.61], [8.727, 5.76, 10.368], [4.769, 9.484, 7.279], [1.344, 10.013, 8.325], [0.397, 0.445, 5.238], [7.677, 6.467, 5.259], [2.78, 1.129, 8.168], [9.082, 4.999, 1.827], [0.587, 6.365, 2.942], [5.219, 3.762, 6.843], [0.593, 7.331, 0.57], [4.355, 7.334, 1.092], [9.184, 8.371, 10.389], [1.428, 6.075, 5.692], [6.954, 3.814, 4.527], [1.24, 2.311, 3.129], [4.822, 6.214, 5.465], [9.674, 4.329, 4.341], [6.635, 10.594, 0.708]], "Ti": [[5.982, 6.321, 1.294], [5.92, 2.308, 5.534], [6.504, 0.296, 2.559], [9.337, 10.654, 4.191]], "Zr": [[10.578, 9.68, 6.749], [3.159, 6.836, 6.44], [10.388, 6.62, 4.63], [9.438, 6.984, 1.344], [5.419, 1.859, 0.244], [9.117, 6.585, 8.58], [3.382, 2.877, 7.295], [1.804, 9.657, 3.883], [0.811, 1.295, 9.001], [3.5, 9.993, 8.712], [8.31, 1.713, 8.366], [0.552, 8.803, 9.906], [7.238, 9.186, 10.035], [3.268, 1.955, 2.964], [5.082, 4.961, 3.868], [4.725, 10.125, 5.388], [4.074, 7.073, 9.67], [2.238, 6.428, 1.761], [10.018, 4.13, 0.082], [0.817, 4.704, 7.254], [5.916, 4.405, 8.672], [2.584, 3.723, 10.484], [8.166, 3.47, 2.741], [7.096, 8.101, 3.626], [6.44, 7.221, 6.69], [0.196, 2.519, 4.907], [3.933, 9.586, 1.299], [8.369, 4.398, 5.978], [0.348, 1.066, 1.567]]}}, "run_times": ["melt and quench on the learned potential PET-MAD-S 1.6 (with VASP's single points, to correct its pressure), 6 runs (99 atoms): 3,525 to 5,193 s each on 4 vCPUs (Intel Xeon).", "r²SCAN+rVV10 relaxation in VASP, 6 runs (99 atoms): 268 to 583 s each on 16 vCPUs (AMD EPYC, Intel Xeon).", "r²SCAN response to a field in VASP, 4 runs (99 atoms): 1,448 to 2,965 s each on 16 vCPUs (AMD EPYC).", "r²SCAN+rVV10 force constants in VASP, 4 runs (99 atoms): 513 to 1,031 s each on 16 vCPUs (AMD EPYC, Intel Xeon).", "r²SCAN+rVV10 elastic constants in VASP, 6 runs (99 atoms): 944 to 2,569 s each on 16 vCPUs (AMD EPYC, Intel Xeon).", "HSE06 levels in VASP, 4 runs (99 atoms): 163 to 235 s each on 16 vCPUs (AMD EPYC, Intel Xeon).", "r²SCAN optical spectrum in VASP, 4 runs (99 atoms): 522 to 876 s each on 16 vCPUs (AMD EPYC, Intel Xeon)."]}